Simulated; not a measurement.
{"formula": "Na2Cd2Se2S", "space_group": "C2/m", "property": "spin–orbit splittings at the band edges", "method": {"name": "r²SCAN with spin–orbit coupling", "program": "dft", "known_error": "In our tests on 11 semiconductors with no atom heavier than tellurium, r²SCAN's split-off energies were typically 5% under the measured ones (in Carrier and Wei, arXiv:cond-mat/0403409), while its gaps are usually too narrow, and its spin splittings have had only one test against measurement (Sakano et al., arXiv:1205.3005)."}, "notes": ["The bands, and so the gap, were made self-consistent with spin–orbit coupling, with no atom moved.", "The crystal has an inversion, which with time reversal keeps every level twofold, so no band's spins are split.", "The remaining notes are on the crystal's structure and ground state.", "The gap in r²SCAN+rVV10 is typically 20 to 30% too narrow, by our tests."], "caution": "Some of these results are doubtful; see the notes after them.", "values": {"r²SCAN_gap_without_the_coupling_eV": 1.76, "r²SCAN_gap_with_the_coupling_eV": 1.7, "valence_top_at": "Γ", "conduction_bottom_at": "Γ", "valence_spin_splitting_meV": 0, "valence_spin_splitting_coefficient_α_eV_Å": 0, "conduction_spin_splitting_meV": 0, "conduction_spin_splitting_coefficient_α_eV_Å": 0}, "structure": {"cell": {"a": 13.707, "b": 4.171, "c": 7.098, "beta": 115.62}, "sites": [["Na", "4i", 0.4071, 0, 0.1375], ["Cd", "4i", 0.1813, 0, 0.3039], ["Se", "4i", 0.1947, 0, 0.6941], ["S", "2a", 0, 0, 0]], "relaxed_in": "r²SCAN+rVV10", "starting_structure": "a calculated one from the Alexandria database"}, "ground_state": {"method": "r²SCAN+rVV10", "program": "dft", "energy_above_hull_meV_per_atom": 51, "magnetic_order": "none"}, "notes_on_the_results": {"notes": ["Without the coupling, the valence edge at Γ has three levels within 305 meV. With it, the second pair of levels there lies 147 meV lower than the first, and the third 428 meV lower. The closest fit to one threefold level has a split-off energy of 256 meV. That doesn't count as a value, since levels so far apart may be unrelated, and fit by chance.", "Without the coupling, the conduction edge isn't a threefold level that lies clear of the other bands, so it gets no split-off energy."]}, "run_times": {"this_property": ["r²SCAN single point, 2 runs (7 atoms): 9 s (60 k-points) and 10 s (225 k-points) on 4 vCPUs.", "r²SCAN single point with band energies, 2 runs (7 atoms, 60 k-points): 5 s (bands at 5 k-points) and 9 s (bands at 106 k-points) on 4 vCPUs (AMD EPYC).", "r²SCAN+SOC single point with band energies (7 atoms, 60 k-points, with a search for the band edges over many further k-points): 14 s on 16 vCPUs (Intel Xeon).", "Together these used 5.9 vCPU-minutes."]}}